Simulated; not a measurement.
{"formula": "Ca6Pd3Cu", "space_group": "P2_1/m", "property": "plasma frequency and Fermi velocity", "method": {"name": "r²SCAN", "program": "The DFT code and BoltzTraP2 26.3.1", "known_error": "In our tests on 28 metals, its plasma frequencies missed the measured ones by 13% in the median and were mostly too high, most of all in the magnets Fe and FeSn, at 1.7 and 2.6 times the measured."}, "notes": ["BoltzTraP2 interpolated the bands from 5874 irreducible k-points. The sums over the Fermi surface are at 300 K, without spin–orbit coupling. The plasma frequency is Drude's, unscreened. All electrons are taken to have one mean free path λ, which isn't calculated. Correlations that make electrons heavier are left out."], "values": {"plasma_frequency_eV": 2.27, "rms_fermi_velocity_1e5_m_per_s": 3.32, "resistivity_times_mean_free_path_1e-16_ohm_m2": 34.1, "lowest_plasma_frequency_eV": 2.04, "highest_plasma_frequency_eV": 2.4, "resistivity_times_mean_free_path_along_best_axis_1e-16_ohm_m2": 31.5, "resistivity_times_mean_free_path_along_worst_axis_1e-16_ohm_m2": 40.7}, "structure": {"cell": {"a": 10.707, "b": 4.187, "c": 13.086, "beta": 111.33}, "sites": [["Ca", "2e", 0.0189, 0.25, 0.3914], ["Ca", "2e", 0.0687, 0.25, 0.9075], ["Ca", "2e", 0.3921, 0.25, 0.5775], ["Ca", "2e", 0.6559, 0.25, 0.1962], ["Ca", "2e", 0.6597, 0.25, 0.9036], ["Ca", "2e", 0.7519, 0.25, 0.6744], ["Pd", "2e", 0.1573, 0.25, 0.1594], ["Pd", "2e", 0.4056, 0.25, 0.9678], ["Pd", "2e", 0.8033, 0.25, 0.47], ["Cu", "2e", 0.4123, 0.25, 0.2783]], "relaxed_in": "r²SCAN", "starting_structure": "a calculated one from the Alexandria database"}, "ground_state": {"method": "r²SCAN", "program": "dft", "energy_above_hull_meV_per_atom": 87, "magnetic_order": "none"}, "notes_on_the_results": {"notes": ["The plasma frequency is 2.40 eV along b, 2.35 normal to the bc plane and 2.04 along c, with a root mean square of 2.27. On their own k-mesh, these sums have 0.49 states per eV and atom at the Fermi level.", "The resistivity times λ is 31.5 × 10⁻¹⁶ Ω m² along b, 31.7 at 4° from the normal to the bc plane and 40.7 at 4° from c, with a harmonic mean of 34.1."]}, "run_times": {"this_property": ["r²SCAN single point with band energies, 22 runs (20 atoms, 84 k-points): from 19 s (bands at 116 k-points) to 3.5 min (bands at 704 k-points) on 16 vCPUs, summing to 38 min.", "BoltzTraP2, band interpolation and Boltzmann transport, 5 runs (20 atoms): from 4 s (8 bands, 46 irreducible k-points) to 24 s (11 bands, 2,112 irreducible k-points) on 4 vCPUs (AMD EPYC), summing to 44 s.", "BoltzTraP2, band interpolation and Boltzmann transport (20 atoms, 11 bands, 5,874 irreducible k-points): 2.4 min on 32 vCPUs (AMD EPYC).", "Together these used 12 vCPU-hours."]}}